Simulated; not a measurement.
{"formula": "Y2IrPtGa4", "space_group": "Amm2", "property": "relaxed structure and formation energy", "method": {"name": "r²SCAN", "program": "dft", "known_error": "On alloys and other crystals with few anions or none in our tests, it missed measured formation enthalpies by 0.05 eV per atom and volumes by 1.5% on average. Its competing phases and elements may have used any of our builds. Put on one zero, their energies agreed within 0.13 meV per atom in nine of ten, but about one magnetic run in fifty ended in another state."}, "notes": ["A learned potential took the relaxation's first steps, and DFT finished it. No distortion of lower symmetry was looked for, except any that an order of spins or orbitals brings, so the crystal may be unstable against one.", "The values with spin–orbit coupling rest on a further run, with no atom moved. All the others leave it out.", "The hull is built from a list of measured and predicted phases of these elements, in the same method. Most of those were relaxed by a learned potential and then loosely by DFT, which in a few left the potential's cell as it was.", "In our tests the cohesive energies of 22 transition metals missed by 0.4 eV per atom on average, and a compound carries its elements' errors in proportion.", "The states at the Fermi level are averaged over about 0.1 eV.", "A label such as Y1 counts that element's sites, in the structure's order.", "The formation energy is relative to hcp Y (ferromagnetic in r²SCAN, unlike the real metal; the moments lower that metal by about 40 meV per Y atom), fcc Ir, fcc Pt and α-Ga.", "Our list of phases has no other structure of this formula, so none was compared."], "values": {"formation_energy_eV_per_atom": -0.925, "energy_above_hull_meV_per_atom": 14, "cohesive_energy_eV_per_atom": 4.98, "band_gap_eV": 0.0, "states_at_fermi_level_per_eV_per_atom": 0.47, "unenhanced_sommerfeld_coefficient_mJ_per_K2_per_mol_of_atoms": 1.11, "density_g_per_cm3": 9.57, "volume_Å3_per_atom": 18.31, "magnetic_order": "none", "formation_energy_with_spin_orbit_eV_per_atom": -0.92, "band_gap_with_spin_orbit_eV": 0.0, "states_at_fermi_level_with_spin_orbit_per_eV_per_atom": 0.49, "dimensions_of_bonding": 3, "is_polar": true, "nearest_neighbours_Å": {"Ir–Ga": 2.59, "Ga–Ga": 2.6, "Pt–Ga": 2.61, "Y–Ir": 2.92, "Y–Pt": 2.92}, "neighbours": {"Y1": "3 Ir (1 at 2.92 and 2 at 3.05 Å) and 10 Ga (4 at 3.01, 2 at 3.16 and 4 at 3.34 Å)", "Y2": "3 Pt (1 at 2.92 and 2 at 3.05 Å) and 10 Ga (4 at 3.02, 2 at 3.16 and 4 at 3.36 Å)", "Ir": "6 Ga (2 at 2.59 and 4 at 2.62 Å) and 3 Y (1 at 2.92 and 2 at 3.05 Å)", "Pt": "6 Ga (2 at 2.61 and 4 at 2.63 Å) and 3 Y (1 at 2.92 and 2 at 3.05 Å)", "Ga1": "2 Ga at 2.60 and 2.83 Å, 1 Pt at 2.61 Å, 2 Ir at 2.62 Å and 5 Y (2 at 3.02, 1 at 3.16 and 2 at 3.34 Å) [2 more Ga at 3.26 Å]", "Ga2": "1 Ir at 2.59 Å, 2 Pt at 2.63 Å, 2 Ga at 2.64 and 2.83 Å and 5 Y (2 at 3.01, 1 at 3.16 and 2 at 3.36 Å) [2 more Ga at 3.26 Å]"}, "shortest_distances_of_other_pairs_Å": {"Y–Y": 3.74}, "lowest_mixture_of_other_formulas": [{"formula": "YPtGa", "space_group": "Pnma", "share_of_atoms": 0.375, "formation_energy_eV_per_atom": -1.203, "structure_is_from": "the Materials Project"}, {"formula": "Y2Ir3Ga9", "space_group": "Cmcm", "share_of_atoms": 0.292, "formation_energy_eV_per_atom": -0.739, "structure_is_from": "the Materials Project"}, {"formula": "Y2Ir3Ga5", "space_group": "Ibam", "share_of_atoms": 0.208, "formation_energy_eV_per_atom": -0.843, "structure_is_from": "Alexandria"}, {"formula": "YGa2", "space_group": "P6/mmm", "share_of_atoms": 0.125, "formation_energy_eV_per_atom": -0.773, "structure_is_from": "the Materials Project"}], "energy_above_that_mixture_meV_per_atom": 14}, "structure": {"cell": {"a": 6.687, "b": 4.311, "c": 10.162}, "sites": [["Y", "2a", 0, 0, 0], ["Y", "2b", 0.5, 0, 0.1646], ["Ir", "2a", 0, 0, 0.2873], ["Pt", "2b", 0.5, 0, 0.8768], ["Ga", "4c", 0.1946, 0, 0.7164], ["Ga", "4c", 0.3028, 0, 0.4469]], "relaxed_in": "r²SCAN", "before_relaxation": {"source": "a calculated one from the Open Quantum Materials Database", "space_group": "Amm2", "cell": {"a": 6.816, "b": 4.302, "c": 10.22}, "sites": [["Y", "2a", 0, 0, 0], ["Y", "2b", 0.5, 0, 0.1576], ["Ir", "2a", 0, 0, 0.2866], ["Pt", "2b", 0.5, 0, 0.8702], ["Ga", "4c", 0.1952, 0, 0.714], ["Ga", "4c", 0.302, 0, 0.4426]]}}, "notes_on_the_results": {"notes": ["The relaxed crystal is itself among the listed phases, one from OQMD.", "No lower state came from starting with parallel spins."]}, "run_times": {"relaxation_and_ground_state": ["The learned potential PET-MAD, first guess at the structure, which DFT may not use (8 atoms): 11 s on 4 vCPUs (AMD EPYC).", "r²SCAN single point, 5 runs (8 atoms): from 16 s (72 k-points, spin-polarised) to 31 s (600 k-points) on 4 vCPUs (AMD EPYC), summing to 1.9 min.", "r²SCAN relaxation (8 atoms, 300 k-points, 6 steps): 13 s on 16 vCPUs (AMD EPYC).", "r²SCAN single point with band energies (8 atoms, 288 k-points, bands at 262 k-points): 16 s on 16 vCPUs (AMD EPYC).", "r²SCAN single point with density of states (8 atoms, 144 k-points, 1,152-point k-mesh for the density of states): 28 s on 4 vCPUs (AMD EPYC).", "r²SCAN+SOC single point with density of states (8 atoms, 144 k-points, 1,152-point k-mesh for the density of states): 29 s on 16 vCPUs (AMD EPYC).", "Together these used 26 vCPU-minutes."]}}